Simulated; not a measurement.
{"formula": "AgSbCl6", "space_group": "C2/m", "property": "effective masses", "method": {"name": "r²SCAN+rVV10 without spin–orbit coupling or phonons, as the bare bands' conductivity masses, averaged over each edge's carriers at 300 K", "program": "The DFT code and BoltzTraP2 26.3.1"}, "notes": ["A carrier's mass is the harmonic mean over directions.", "The distance to the next band is the least at one k-point, among the states within 0.1 eV of the edge.", "Coordinates of k are in the reciprocal axes of the conventional cell.", "The remaining notes are on the crystal's structure and ground state.", "r²SCAN+rVV10 puts Cu's and Ag's filled d levels too high, so such a compound's gap is typically 1 to 2 eV too narrow, and can close."], "caution": "Some of these results are doubtful; see the notes after them.", "values": {"electron_mass_mₑ": 1.7, "electron_masses_by_direction_mₑ": {"at 12° from c": 1.0, "along b": 2.3, "at 12° from the normal to the bc plane": 3.4}, "electron_mass_within_layers_mₑ": 1.6, "electron_density_of_states_mass_mₑ": 3.5, "effective_density_of_conduction_states_at_300_K_per_cm3": 1.7e+20, "conduction_bottom_at": "near k = (0.21, 0, −0.14)", "distance_to_the_next_conduction_band_eV": 2.97, "hole_mass_mₑ": 1.6, "hole_masses_by_direction_mₑ": {"along [101]": 0.63, "along b": 3.7, "at 2° from [10−1]": 22}, "hole_mass_within_layers_mₑ": 1.2, "hole_density_of_states_mass_mₑ": 3.0, "effective_density_of_valence_states_at_300_K_per_cm3": 1.3e+20, "valence_top_at": "zone-boundary point k = (0, 1, 0)", "distance_to_the_next_valence_band_eV": 0.85}, "structure": {"cell": {"a": 6.429, "b": 10.663, "c": 6.267, "beta": 107.64}, "sites": [["Ag", "2a", 0, 0, 0], ["Sb", "2d", 0, 0.5, 0.5], ["Cl", "4i", 0.2593, 0, 0.7245], ["Cl", "8j", 0.2184, 0.3396, 0.7372]], "relaxed_in": "r²SCAN+rVV10", "starting_structure": "a calculated one from the Open Quantum Materials Database"}, "ground_state": {"method": "r²SCAN+rVV10", "program": "dft", "energy_above_hull_meV_per_atom": 17, "magnetic_order": "none"}, "notes_on_the_results": {"notes": ["The gap of these bands, 1.11 eV, is well under HSE06's with spin–orbit coupling, 2.01, so their edges may be other states than the real ones, or have other shapes.", "The remaining notes are on the crystal's structure and ground state.", "The crystal lies 17 meV per atom above another structure of this formula, one built by analogy with a form of NaSbCl₆, in space group P4_2/m."], "on_the_method": {"known_error": "These bands' gap is far from HSE06's, which our tests don't cover, and a light band's mass can then be off by a factor of two or more."}}, "run_times": {"this_property": ["r²SCAN+rVV10 single point with band energies, 5 runs (8 atoms, 45 k-points): from 11 s (bands at 84 k-points) to 24 s (bands at 320 k-points) on 16 vCPUs (Intel Xeon), summing to 83 s.", "r²SCAN+rVV10 single point with band energies (8 atoms, 45 k-points, bands at 1 k-point): 10 s on 4 vCPUs (Intel Xeon).", "BoltzTraP2, band interpolation and Boltzmann transport (8 atoms, 2 bands, 593 irreducible k-points): 6 s on 4 vCPUs (AMD EPYC).", "Together these used 23 vCPU-minutes."]}}